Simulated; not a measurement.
{"formula": "ZnInAl", "space_group": "Pm", "property": "plasma frequency and Fermi velocity", "method": {"name": "r²SCAN", "program": "The DFT code and BoltzTraP2 26.3.1", "known_error": "In our tests on 28 metals, its plasma frequencies missed the measured ones by 13% in the median and were mostly too high, most of all in the magnets Fe and FeSn, at 1.7 and 2.6 times the measured."}, "notes": ["BoltzTraP2 interpolated the bands from 1224 irreducible k-points. The sums over the Fermi surface are at 300 K, without spin–orbit coupling. The plasma frequency is Drude's, unscreened. All electrons are taken to have one mean free path λ, which isn't calculated. Correlations that make electrons heavier are left out."], "values": {"plasma_frequency_eV": 6.89, "rms_fermi_velocity_1e5_m_per_s": 10.9, "resistivity_times_mean_free_path_1e-16_ohm_m2": 12.1, "lowest_plasma_frequency_eV": 5.83, "highest_plasma_frequency_eV": 7.62, "resistivity_times_mean_free_path_along_best_axis_1e-16_ohm_m2": 10.1, "resistivity_times_mean_free_path_along_worst_axis_1e-16_ohm_m2": 15.7}, "structure": {"cell": {"a": 5.052, "b": 4.02, "c": 6.041, "beta": 99.29}, "sites": [["Zn", "1a", 0, 0, 0], ["Zn", "1b", 0.2883, 0.5, 0.1844], ["In", "1a", 0.11, 0, 0.5226], ["In", "1b", 0.6368, 0.5, 0.6248], ["Al", "1a", 0.4854, 0, 0.9401], ["Al", "1b", 0.7848, 0.5, 0.1847]], "relaxed_in": "r²SCAN", "starting_structure": "a calculated one from the Alexandria database"}, "ground_state": {"method": "r²SCAN", "program": "dft", "energy_above_hull_meV_per_atom": 74, "magnetic_order": "none"}, "notes_on_the_results": {"notes": ["The plasma frequency is 7.62 eV along b, 7.09 at 6° from c and 5.83 at 6° from the normal to the bc plane, with a root mean square of 6.89. On their own k-mesh, these sums have 0.31 states per eV and atom at the Fermi level.", "The resistivity times λ is 10.1 × 10⁻¹⁶ Ω m² along b, 11.7 at 4° from c and 15.7 at 4° from the normal to the bc plane, with a harmonic mean of 12.1."]}, "run_times": {"this_property": ["r²SCAN single point with band energies (6 atoms, 360 k-points, bands at 167 k-points): 32 s on 4 vCPUs (Intel Xeon).", "r²SCAN single point with band energies, 4 runs (6 atoms, 360 k-points): from 13 s (bands at 450 k-points) to 95 s (bands at 1,224 k-points) on 16 vCPUs (Intel Xeon), summing to 2.3 min.", "BoltzTraP2, band interpolation and Boltzmann transport, 3 runs (6 atoms): from 12 s (5 bands, 167 irreducible k-points) to 18 s (6 bands, 1,224 irreducible k-points) on 4 vCPUs (AMD EPYC), summing to 45 s.", "Together these used 42 vCPU-minutes."]}}